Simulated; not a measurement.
{"formula": "Mg7NiO8", "space_group": "P4/mmm", "property": "refractive index and optical absorption", "method": {"name": "r²SCAN+U by independent particles, moved to HSE06's gap, without excitons, local fields, phonons or spin–orbit coupling", "program": "dft", "known_error": "We have no test on magnets, and in our tests on 54 other crystals with direct gaps over 1.2 eV, it missed the refractive index measured below the gap by 3% on average."}, "notes": ["In a magnet one shift for all transitions is crude, and those within an ion's own shell, which colour many such crystals, are missing.", "The onsets share the error of HSE06's gap. In our tests on 44 magnetic insulators of 3d metals, HSE06 missed the measured gap, mostly an edge of absorption, by 0.7 eV on average, and was usually too wide.", "The remaining notes are on the crystal's structure and ground state.", "In our tests on oxides of divalent Mn or Ni, the gap in r²SCAN with a U was mostly too narrow, by up to 1.8 eV.", "r²SCAN+U can choose the wrong magnetic order, or give one to a crystal that really has none."], "structure": {"cell": {"a": 4.203, "c": 8.398}, "sites": [["Mg", "1a", 0, 0, 0], ["Mg", "1b", 0, 0, 0.5], ["Mg", "1c", 0.5, 0.5, 0], ["Mg", "4i", 0, 0.5, 0.2512], ["Ni", "1d", 0.5, 0.5, 0.5], ["O", "2e", 0, 0.5, 0.5], ["O", "2f", 0, 0.5, 0], ["O", "2g", 0, 0, 0.2507], ["O", "2h", 0.5, 0.5, 0.2492]], "relaxed_in": "r²SCAN+U (U = 2.4 eV on Ni)", "starting_structure": "a calculated one, made by putting other elements into a structure from the Materials Project or the Crystallography Open Database and relaxing it with the learned potential PET-OMat"}, "values": {"refractive_index_at_long_wavelengths": 1.74, "electronic_permittivity": 3.02, "refractive_index_at_589_nm": 1.76, "refractive_index_at_589_nm_by_polarisation": {"across c": 1.77, "along c": 1.74}, "birefringence_at_long_wavelengths": 0.018, "birefringence_at_589_nm": 0.022, "abbe_number": 52, "onset_of_direct_absorption_at_1_per_μm_eV": 5.53, "onset_above_band_gap_eV": 0.2, "onset_of_direct_absorption_at_10_per_μm_eV": 5.59, "direct_absorption_at_589_nm_per_μm": 0, "efficiency_of_an_ideal_solar_cell_0.5_μm_thick_by_direct_absorption_percent": 0.0}, "ground_state": {"method": "r²SCAN+U", "program": "dft", "energy_above_hull_meV_per_atom": 1, "magnetic_order": "antiferromagnetic"}, "notes_on_the_results": {"notes": ["Every transition is moved up by 1.25 eV, which makes the least direct gap 5.53 eV, as in HSE06. The band gap in HSE06 is 5.33 eV, and without phonons nothing is absorbed between the two.", "The transition across r²SCAN+U's least direct gap is forbidden or nearly so: its Kane energy 2|p|²/m is under 0.01 eV. No transition at that point up to 3.0 eV higher has a mean Kane energy of 1 eV. But absorption is strong just above that gap, so the transition across the least direct gap doesn't describe the edge.", "Some polarisation reaches 1 per μm at 5.53 eV, and at 5.74 eV all of them do, a spread of 0.21 eV. By axis, it is first reached at 5.53 eV across c and 5.74 eV along c.", "Up to 13 eV, the mean ε₂, smoothed, has a peak of 1.9 at 5.7 eV."]}, "run_times": {"this_property": ["HSE06 single point with band energies (32 atoms, 32 k-points, bands at 3 k-points, spin-polarised): 4.0 min on 16 vCPUs (AMD EPYC).", "r²SCAN+U single point with independent-particle optics, 2 runs (32 atoms, 147 k-points, spin-polarised): 39 s (1 k-point for the optics, 58 empty bands) and 9.0 min (85 empty bands) on 16 vCPUs.", "Together these used 3.6 vCPU-hours."]}}